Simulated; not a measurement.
{"formula": "TaWSe4", "space_group": "Pm", "property": "effective masses", "method": {"name": "r²SCAN+rVV10 without spin–orbit coupling or phonons, as the bare bands' conductivity masses, averaged over each edge's carriers at 300 K", "program": "The DFT code and BoltzTraP2 26.3.1", "known_error": "We have no test on magnets, whose masses depend strongly on the functional."}, "notes": ["The layers lie in the ab plane.", "A carrier's mass is the harmonic mean over directions.", "The distance to the next band is the least at one k-point, among the states within 0.1 eV of the edge.", "The moments are held in their order, which a real crystal may have lost at 300 K. Another order, even of nearly the same energy, can halve or double a heavy mass.", "The remaining notes are on the crystal's structure and ground state.", "With spin–orbit coupling a gap in r²SCAN+rVV10 is usually too narrow, so it needn't be nearer the real one than the gap without.", "r²SCAN+rVV10 can choose the wrong magnetic order, or give one to a crystal that really has none."], "caution": "Some of these results are doubtful; see the notes after them.", "values": {"electron_mass_mₑ": 0.4, "electron_masses_by_direction_mₑ": {"normal to the ab plane": 0.16, "along a": 1.5, "along b": 1.8}, "electron_mass_within_layers_mₑ": 1.6, "electron_density_of_states_mass_mₑ": 1.0, "effective_density_of_conduction_states_at_300_K_per_cm3": 2.5e+19, "distance_to_the_next_conduction_band_of_its_spin_eV": 1.93, "hole_mass_mₑ": 1.1, "hole_masses_by_direction_mₑ": {"at 2° from a": 0.54, "along b": 1.3, "at 2° from the normal to the ab plane": 5.3}, "hole_mass_within_layers_mₑ": 0.76, "hole_density_of_states_mass_mₑ": 4.6, "effective_density_of_valence_states_at_300_K_per_cm3": 2.5e+20, "distance_to_the_next_valence_band_of_its_spin_eV": 0.22}, "structure": {"cell": {"a": 5.863, "b": 3.383, "c": 6.744, "beta": 106.97}, "sites": [["Ta", "1a", 0, 0, 0], ["W", "1b", 0.4828, 0.5, 0.9997], ["Se", "1a", 0.5702, 0, 0.7479], ["Se", "1a", 0.739, 0, 0.2515], ["Se", "1b", 0.0718, 0.5, 0.7375], ["Se", "1b", 0.2479, 0.5, 0.2614]], "relaxed_in": "r²SCAN+rVV10", "starting_structure": "a calculated one from the Open Quantum Materials Database"}, "ground_state": {"method": "r²SCAN+rVV10", "program": "dft", "energy_above_hull_meV_per_atom": 12, "magnetic_order": "antiferromagnetic"}, "notes_on_the_results": {"notes": ["Spin–orbit coupling, which is left out, takes much of r²SCAN+rVV10's gap, so the real masses may be far from these, and even several times lighter.", "The gap of these bands, 0.11 eV, is well under HSE06's, 0.42, but HSE06 can overstate the gaps of such compounds, so either may be the nearer.", "The real crystal may be a metal, without these band edges.", "The magnetic cell is twice as large as the crystal's primitive cell. That folds the bands, so the next band can be the same one, brought from another wavevector.", "The remaining notes are on the crystal's structure and ground state.", "The crystal's relaxation began in space group Amm2 with 6 atoms in the primitive cell, and didn't keep that symmetry.", "Another structure of this formula, one from our own calculations in space group Pm too but with its atoms arranged differently, lies 12 meV per atom below the crystal.", "In r²SCAN+rVV10, a gap as narrow as this crystal's is often half the real one, or less."]}, "run_times": {"this_property": ["r²SCAN+rVV10 single point with band energies, 7 runs (12 atoms, 384 k-points, spin-polarised): from 80 s (bands at 1 k-point) to 2.8 min (bands at 320 k-points) on 16 vCPUs (AMD EPYC), summing to 14 min.", "BoltzTraP2, band interpolation and Boltzmann transport (12 atoms, 8 bands, 683 irreducible k-points): 39 s on 4 vCPUs (AMD EPYC).", "Together these used 3.7 vCPU-hours."]}}